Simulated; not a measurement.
{"formula": "Ca14LaMg", "space_group": "P4/mmm", "property": "magnetic moments under pressure", "method": {"name": "r²SCAN, from cells of slightly less and more volume with the shape and atoms relaxed, at 0 K", "program": "dft", "known_error": "In our tests of r²SCAN on three strongly magnetic metals, the net moment's fall with pressure was within 12% of the measured one in two of them, but three times too small in YFe₂, and in 29 crystals whose d ln m/d ln V was 1 or more, another meta-GGA found no magnetic order in half, and typically differed by a factor of two in the rest."}, "notes": ["The remaining notes are on the crystal's structure and ground state.", "r²SCAN can give a metal moments that are too large, or that the real one lacks, and can choose the wrong order."], "values": {"log_moment_slope_with_log_volume": 1.82, "hydrostatic_bulk_modulus_GPa": 18.3}, "structure": {"cell": {"a": 7.808, "c": 10.888}, "sites": [["Ca", "1a", 0, 0, 0], ["Ca", "1c", 0.5, 0.5, 0], ["Ca", "2e", 0, 0.5, 0.5], ["Ca", "2f", 0, 0.5, 0], ["Ca", "8r", 0.2541, 0.2541, 0.2584], ["La", "1b", 0, 0, 0.5], ["Mg", "1d", 0.5, 0.5, 0.5]], "relaxed_in": "r²SCAN", "starting_structure": "a calculated one from the Alexandria database"}, "ground_state": {"method": "r²SCAN", "program": "dft", "energy_above_hull_meV_per_atom": 40, "magnetic_order": "antiferromagnetic"}, "notes_on_the_results": {"notes": ["With 2% less and more volume (steps of 0.02 in ln V), and the shape and atoms relaxed, in the same magnetic order, the pressure changes by +0.38 and −0.35 GPa, which is a bulk modulus of 18.3 GPa. Each 1% of volume changes a by 0.33% and c by 0.35%.", "The integral of the spin density's size, which is 0.38 μB per atom, changes by −3.87% when squeezed and by +3.43% when stretched, so d ln m/d ln V is 1.82."]}, "run_times": {"this_property": ["r²SCAN relaxation in a fixed cell, 7 runs (32 atoms, 100 k-points, spin-polarised): from 2.4 min to 3.9 min (both of those: 1 step) on 16 vCPUs (Intel Xeon), summing to 23 min."]}}